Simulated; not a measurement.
{"formula": "Ti5Ru4Cu", "space_group": "P4/mmm", "property": "relaxed structure and formation energy", "method": {"name": "r²SCAN", "program": "dft", "known_error": "On alloys and other crystals with few anions or none in our tests, it missed measured formation enthalpies by 0.05 eV per atom and volumes by 1.5% on average. Its competing phases and elements may have used any of our builds. Put on one zero, their energies agreed within 0.13 meV per atom in nine of ten, but about one magnetic run in fifty ended in another state."}, "notes": ["A learned potential took the relaxation's first steps, and DFT finished it. No distortion of lower symmetry was looked for, except any that an order of spins or orbitals brings, so the crystal may be unstable against one.", "The hull is built from a list of measured and predicted phases of these elements, in the same method. Most of those were relaxed by a learned potential and then loosely by DFT, which in a few left the potential's cell as it was.", "In our tests the cohesive energies of 22 transition metals missed by 0.4 eV per atom on average, and a compound carries its elements' errors in proportion.", "The states at the Fermi level are averaged over about 0.1 eV.", "A label such as Ti1 counts that element's sites, in the structure's order.", "The formation energy is relative to ω-Ti (lower in r²SCAN than its usual form), hcp Ru and fcc Cu.", "Our list of phases has no other structure of this formula, so none was compared."], "values": {"formation_energy_eV_per_atom": -0.671, "energy_above_hull_meV_per_atom": 29, "cohesive_energy_eV_per_atom": 5.92, "band_gap_eV": 0.0, "states_at_fermi_level_per_eV_per_atom": 0.53, "unenhanced_sommerfeld_coefficient_mJ_per_K2_per_mol_of_atoms": 1.24, "density_g_per_cm3": 8.16, "volume_Å3_per_atom": 14.39, "magnetic_order": "none", "dimensions_of_bonding": 3, "is_polar": false, "nearest_neighbours_Å": {"Ti–Ru": 2.64, "Ti–Cu": 2.66}, "neighbours": {"Ti1": "8 Ru at 2.66 Å and 6 Ti (2 at 3.06 and 4 at 3.07 Å)", "Ti2": "8 Ru (4 at 2.65 and 4 at 2.66 Å) and 6 Ti (2 at 3.06 and 4 at 3.07 Å)", "Ti3": "4 Ru at 2.64 Å, 4 Cu at 2.66 Å and 6 Ti (1 at 3.06 and 5 at 3.07 Å)", "Ru1": "8 Ti (4 at 2.65 and 4 at 2.66 Å) and 6 Ru (5 at 3.07 and 1 at 3.08 Å)", "Ru2": "8 Ti (4 at 2.64 and 4 at 2.66 Å), 1 Cu at 3.04 Å and 5 Ru (4 at 3.07 and 1 at 3.08 Å)", "Cu": "8 Ti at 2.66 Å, 2 Ru at 3.04 Å and 4 Cu at 3.07 Å"}, "lowest_mixture_of_other_formulas": [{"formula": "TiRu", "space_group": "Pm-3m", "share_of_atoms": 0.8, "formation_energy_eV_per_atom": -0.839, "structure_is_from": "the Materials Project"}, {"formula": "TiCu", "space_group": "P4/nmm", "share_of_atoms": 0.2, "formation_energy_eV_per_atom": -0.143, "structure_is_from": "the Materials Project"}], "energy_above_that_mixture_meV_per_atom": 29}, "structure": {"cell": {"a": 3.066, "c": 15.311}, "sites": [["Ti", "1a", 0, 0, 0], ["Ti", "2g", 0, 0, 0.2001], ["Ti", "2g", 0, 0, 0.3997], ["Ru", "2h", 0.5, 0.5, 0.1002], ["Ru", "2h", 0.5, 0.5, 0.3012], ["Cu", "1d", 0.5, 0.5, 0.5]], "relaxed_in": "r²SCAN", "before_relaxation": {"source": "a calculated one from the Alexandria database", "space_group": "P4/mmm", "cell": {"a": 3.079, "c": 15.479}, "sites": [["Ti", "1a", 0, 0, 0], ["Ti", "2g", 0, 0, 0.2], ["Ti", "2g", 0, 0, 0.3992], ["Ru", "2h", 0.5, 0.5, 0.0999], ["Ru", "2h", 0.5, 0.5, 0.3005], ["Cu", "1d", 0.5, 0.5, 0.5]]}}, "notes_on_the_results": {"notes": ["No lower state came from starting with parallel or opposed spins. The first, coarse run had moments, which died in the relaxation."]}, "run_times": {"relaxation_and_ground_state": ["The learned potential PET-MAD, first guess at the structure, which DFT may not use (10 atoms): 18 s on 4 vCPUs (AMD EPYC).", "r²SCAN single point, 7 runs (10 atoms): from 9 s (256 k-points, light settings) to 28 s (256 k-points, spin-polarised, light settings) on 4 vCPUs (AMD EPYC), summing to 2.3 min.", "r²SCAN single point, 4 runs (20 atoms, 128 k-points, spin-polarised, light settings): 12 to 26 s each on 16 vCPUs (AMD EPYC), summing to 67 s.", "r²SCAN relaxation, 2 runs (10 atoms, 288 k-points, spin-polarised, 5 steps): 20 to 22 s each on 16 vCPUs (AMD EPYC).", "r²SCAN single point with band energies (10 atoms, 324 k-points, bands at 162 k-points): 9 s on 16 vCPUs (AMD EPYC).", "Together these used 42 vCPU-minutes."]}}